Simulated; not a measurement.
{"formula": "VNi4Ir", "space_group": "C2/m", "property": "magnetocrystalline anisotropy and orbital moments", "method": {"name": "r²SCAN with spin–orbit coupling, in the projected form, by second variation, summed by tetrahedra, without the spins' canting", "program": "dft", "known_error": "On 20 ferromagnetic metals in our tests, given their measured structures and orders, it had the measured easy direction for 16 and the anisotropy constant within a factor of two for 10, but another order can reverse its sign. r²SCAN has no unique form for spins that can tilt. On 60 random magnets with small cells, in the DFT code but with smearing, older PAW data and coarser k-meshes, the spin–orbit part in its multicollinear form, which we trust less, differed from the projected form's by a median of 21%, and had the other sign for 6."}, "notes": ["With so heavy an element, second variation can be a third off a self-consistent result.", "The anisotropy is for 0 K, and includes the dipolar energy. We haven't tested the orbital moments against measurements."], "caution": "The crystal's structure or ground state is in some doubt; see the notes after the results.", "structure": {"cell": {"a": 4.427, "b": 7.523, "c": 4.391, "beta": 110.02}, "sites": [["V", "2a", 0, 0, 0], ["Ni", "4g", 0, 0.3321, 0], ["Ni", "4h", 0, 0.1668, 0.5], ["Ir", "2d", 0, 0.5, 0.5]], "relaxed_in": "r²SCAN", "starting_structure": "a calculated one from the Alexandria database"}, "values": {"anisotropy_constant_MJ_per_m3": 2.63, "anisotropy_energy_meV_per_magnetic_atom": 0.28, "easy_axis": "[1 0 −0.06]", "hard_axis": "[0.39 0 1]", "direction_is_clear_of_the_k_point_error": true, "spin_magnetisation_T": 0.14, "orbital_moments_μB": {"spins along [1 0 −0.06]": {"V": -0.003, "Ni1": 0.024, "Ni2": 0.021, "Ir": 0.016}, "spins along b": {"V": -0.01, "Ni1": 0.007, "Ni2": 0.013, "Ir": 0.041}}}, "ground_state": {"method": "r²SCAN", "program": "dft", "energy_above_hull_meV_per_atom": 60, "magnetic_order": "ferrimagnetic", "kind_of_order_is_decided_in_this_method": false}, "notes_on_the_results": {"notes": ["In the calculated order, spins are parallel out to 2.51 Å, and opposed in all of the Ir–V pairs at 2.53 Å and in all of the Ni2–V pairs at 2.53 Å. That leaves out the Ni atoms with smaller moments. An element's sites are numbered as they come in the structure. The real crystal's pattern can be another.", "Spin–orbit coupling is added to the collinear state by second variation. In r²SCAN the spin moments within atomic spheres are V −0.42, Ni1 0.20, Ni2 0.35, Ir 0.31 μB. The magnetic atoms are taken to be those of V, Ni2 and Ir.", "The easiest direction is [1 0 −0.06]. Spins along b cost 0.282 meV per magnetic atom more, and along [0.39 0 1], the hardest, 1.169. The barrier between the first two is K = 2.63 MJ/m³, to within about 0.16 from the k-points and how they are summed.", "In meV per magnetic atom, the energy along b less that along [1 0 −0.06] is made of +0.247 from spin–orbit coupling in second variation with smearing, +0.035 from removing the smearing and +0.000 from the dipolar fields between the atoms (without a sample's shape). Half the change in each element's spin–orbit energy is V +0.001, Ni +0.026, Ir +0.154. That splits what two elements cause together equally between them, and would add up to the first part if second order were exact.", "Orbital moments are means over a site's atoms, projected on orthogonalised (Löwdin) atomic orbitals, in second variation, and positive where parallel to the atom's spin.", "The anisotropy field 2|K|/M would be 46.7 T and the hardness 12.85, but no field, magnetic hardness or energy product is given as a value where μ₀M is under 0.2 T.", "The dipolar part is summed over the spin density of the run without spin–orbit coupling. It leaves out each atom's field on itself, taking an atom to be all the points that lie nearest to it.", "In its projected form, r²SCAN sees the spin density only along the direction that is being tested, so a tilt of the spins away from that direction has no exchange field. Symmetry lets the spins cant when they lie along some of these directions. The projected form leaves out the energy of that canting, which can exceed the whole anisotropy, and reverse its sign.", "The finest k-mesh has 15,552 points. The directions' energies are summed on it by tetrahedra, which have no smearing but converge more slowly with the k-mesh. The density, the spin and orbital moments and the elements' shares have a Gaussian smearing of 0.1 eV. The PAW data and the cutoff, of 627 eV, are the defaults of the DFT code.", "The remaining notes are on the crystal's structure and ground state.", "The magnetic order is undecided, since the lowest states are too close to rank with confidence. DFT often gives a metal weak moments that the real one lacks, so this one's may not be real.", "Spin–orbit coupling takes the ground state's largest spin moment from 0.44 to 0.25 μB."]}, "run_times": {"this_property": ["r²SCAN single point (6 atoms, 576 k-points, spin-polarised): 30 s on 4 vCPUs (Intel Xeon).", "NumPy and SciPy, dipolar sum over the spin density: 2 s on 4 vCPUs (Intel Xeon).", "r²SCAN single point with force-theorem magnetic anisotropy, continued from the converged state, 2 runs (6 atoms, 576 k-points, spin-polarised): 6.5 min (4,608-point k-mesh for the non-self-consistent bands) and 16 min (15,552-point k-mesh for the non-self-consistent bands) on 4 vCPUs (Intel Xeon).", "Together these used 91 vCPU-minutes."]}}